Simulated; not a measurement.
{"formula": "Ni5Pt7", "space_group": "Pm", "property": "magnetic ground state among collinear orders", "method": {"name": "r²SCAN", "program": "dft", "known_error": "On metals of V to Ni other than oxides and halides in our tests, it told rightly whether a magnet has a net moment or is an antiferromagnet in 82 of 96, made strong magnets' net moments 14% too large on average, and gave moments to 13 of 22 that have no magnetic order. Its competing phases and elements may have used any of our builds. Put on one zero, their energies agreed within 0.13 meV per atom in nine of ten, but about one magnetic run in fifty ended in another state."}, "notes": ["The moments are spins alone, and a site's is that within a sphere whose radius is about 0.4 of its atom's shortest bond.", "A label such as Ni1 counts that element's sites, in the structure's order.", "The values with spin–orbit coupling rest on a further run, with no atom moved and the spins started along c. All the others leave it out.", "Moments that are too large can reverse the polarisation's sign, as they do in iron.", "In our tests r²SCAN made most magnetic metals' net moments too large, a few by over half. A weak moment can be several times too large, and even a large one may not be real."], "caution": "Some of these results are doubtful; see the notes after them.", "structure": {"cell": {"a": 6.528, "b": 2.717, "c": 9.239, "beta": 90.83}, "sites": [["Ni", "1a", 0, 0, 0], ["Ni", "1a", 0.3274, 0, 0.3209], ["Ni", "1a", 0.655, 0, 0.168], ["Ni", "1b", 0.3366, 0.5, 0.087], ["Ni", "1b", 0.9999, 0.5, 0.7605], ["Pt", "1a", 0.316, 0, 0.847], ["Pt", "1a", 0.6743, 0, 0.6757], ["Pt", "1a", 0.9943, 0, 0.498], ["Pt", "1b", 0.3283, 0.5, 0.582], ["Pt", "1b", 0.6484, 0.5, 0.4005], ["Pt", "1b", 0.6728, 0.5, 0.9362], ["Pt", "1b", 1.006, 0.5, 0.2339]], "relaxed_in": "r²SCAN", "starting_structure": "a calculated one from the Alexandria database"}, "values": {"magnetic_order": "ferromagnetic", "kind_of_order_is_decided_in_this_method": true, "net_moment_μB_per_formula_unit": 6.7, "magnetisation_T": 0.48, "site_moments_μB": {"Ni1": 1.05, "Ni2": 1.04, "Ni3": 1.02, "Ni4": 1.03, "Ni5": 0.99, "Pt1": 0.36, "Pt2": 0.23, "Pt3": 0.21, "Pt4": 0.23, "Pt5": 0.29, "Pt6": 0.3, "Pt7": 0.35}, "spin_polarisation_at_fermi_level_percent": -38, "with_spin_orbit": {"sizes_of_spin_moments_μB": {"Ni": 1.0, "Pt": {"from": 0.18, "to": 0.34}}, "net_spin_moment_μB_per_formula_unit": 6.43}, "without_it_on_the_same_k_points": {"sizes_of_spin_moments_μB": {"Ni": 1.03, "Pt": {"from": 0.18, "to": 0.35}}, "net_spin_moment_μB_per_formula_unit": 6.62}, "list_of_orders": [{"order": "parallel spins", "energy_meV_per_magnetic_atom": 0}, {"order": "spins opposed in none of the Ni2–Ni4 pairs at 2.56 Å, none of the Ni1–Ni5 pairs at 2.60 Å, none of the Ni1–Ni4 pairs at 2.69 Å, none of the Ni1–Ni3 pairs at 2.76 Å and all of the Ni2–Ni5 pairs at 4.81 Å", "energy_meV_per_magnetic_atom": 9.2}, {"order": "spins opposed in none of the Ni2–Ni4 pairs at 2.56 Å, none of the Ni1–Ni5 pairs at 2.60 Å, none of the Ni1–Ni4 pairs at 2.69 Å, all of the Ni1–Ni3 pairs at 2.76 Å and none of the Ni2–Ni5 pairs at 4.81 Å", "energy_meV_per_magnetic_atom": 18.2}, {"order": "spins opposed in all of the Ni2–Ni4 pairs at 2.56 Å, none of the Ni1–Ni5 pairs at 2.60 Å, all of the Ni1–Ni4 pairs at 2.69 Å, none of the Ni1–Ni3 pairs at 2.76 Å and none of the Ni2–Ni5 pairs at 4.81 Å", "energy_meV_per_magnetic_atom": 71}]}, "ground_state": {"method": "r²SCAN", "program": "dft", "energy_above_hull_meV_per_atom": 48}, "notes_on_the_results": {"notes": ["By their coarse meshes of k-points, the list's energies can be several meV off.", "The polarisation is averaged over about 0.1 eV, and is negative since it favours the minority spin.", "This is the lowest state found from 44 collinear starts. The list's distances and energies, per Ni, are from rougher runs with fewer k-points, on the structure relaxed from parallel spins. With the two compared states relaxed and with the full k-points, the best other state lies 8.2 meV per Ni higher. The list leaves out further states, from +23 up."]}}